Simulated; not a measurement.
{"formula": "K2PbNpCl8", "space_group": "P2/m", "property": "orbital make-up of the electronic states", "method": {"name": "r²SCAN+U (U = 1 eV on Np), with Löwdin's projections of the states", "program": "dft", "known_error": "We haven't tested it with a U on an f shell, and without a U another choice of orbitals often changes a share by 10 to 60% of itself, and typically moves a centre by 0.1 eV, or by 0.3 for an early metal's d and 0.7 for a metal's p."}, "notes": ["The DFT code projects the states on free atoms' orbitals, made orthogonal by Löwdin's method, and our own script averages over energy, so counts and shares are approximate.", "A shell's centre is the mean energy of the middle 80% of its filled states, over all its element's atoms, and its marks are the means around their 10% and 90% points. Its count includes its share of the bonds, so a formally empty shell has one too.", "Energies are from the valence-band top, and states are counted down to −12 eV, or −17 for K 3p, Pb 6s, Pb 6p, Np 6d and Cl 3p. A shell may have gaps between its marks, so its centre is a mean and needn't be a level. Weight in a distant band can pull a mark far out, and the centre too.", "The U lowers the filled states of the shell that it acts on and raises the empty ones, so these figures depend on its size.", "In reality the 5f states of Np are much changed by spin–orbit coupling and by correlation, which are left out, so their figures are only a rough guide.", "The shares of the highest filled and the lowest empty state are means over any states that are degenerate with them. Those within 0.3 eV can differ, since a flatter band nearby can outweigh that state.", "The rest of the states lies in shells that aren't named, such as most elements' outer s, or in no orbital, as between the atoms. Most metals' empty p shells aren't projected on, so their neighbours' counts and shares take in part of that weight.", "The d shell of Np is wide enough to take in part of the neighbours' states, so its weight in the filled states can be too high.", "These states are calculated without spin–orbit coupling, which would split Pb 6p.", "The remaining notes are on the crystal's structure and ground state.", "The ground state's moments on neptunium are the spins alone, without the orbital moments that spin–orbit coupling brings. The real moments on neptunium, and their order, may be quite different, or they may vanish.", "r²SCAN+U can choose the wrong magnetic order, or give one to a crystal that really has none."], "caution": "The crystal's structure or ground state is in some doubt; see the notes after the results.", "structure": {"cell": {"a": 6.59, "b": 8.784, "c": 7.106, "beta": 91.76}, "sites": [["K", "2i", 0, 0.2481, 0], ["Pb", "1g", 0.5, 0, 0.5], ["Np", "1h", 0.5, 0.5, 0.5], ["Cl", "2m", 0.2474, 0, 0.1827], ["Cl", "2n", 0.276, 0.5, 0.1927], ["Cl", "4o", 0.277, 0.2789, 0.6364]], "relaxed_in": "r²SCAN+U (U = 1 eV on Np)", "starting_structure": "a calculated one from the Alexandria database"}, "values": {"filled_shells": {"K 3p": {"electrons_per_atom": 6.0, "centre_eV": -11.85, "lower_mark_eV": -12.0, "upper_mark_eV": -11.7}, "Pb 6s": {"electrons_per_atom": 2.0, "centre_eV": -6.15, "lower_mark_eV": -7.5, "upper_mark_eV": -0.7}, "Pb 6p": {"electrons_per_atom": 1.1, "centre_eV": null, "lower_mark_eV": null, "upper_mark_eV": -1.6}, "Np 6d": {"electrons_per_atom": 2.1, "centre_eV": null, "lower_mark_eV": null, "upper_mark_eV": -2.5}, "Np 5f": {"electrons_per_atom": 3.8, "centre_eV": -1.62, "lower_mark_eV": -2.4, "upper_mark_eV": -0.9}, "Cl 3p": {"electrons_per_atom": 5.5, "centre_eV": -1.99, "lower_mark_eV": -3.3, "upper_mark_eV": -0.7}}, "shares_within_0.3_eV_of_the_valence_band_top_percent": {"Cl 3p": 82, "Pb 6s": 14, "Np 5f": 1, "Np 6d": 1, "the rest": 2}, "shares_within_0.3_eV_of_the_conduction_band_bottom_percent": {"Np 5f": 85, "Cl 3p": 13, "the rest": 2}, "shares_of_the_highest_filled_state_percent": {"Cl 3p": 81, "Pb 6s": 14, "Np 5f": 4, "the rest": 1}, "shares_of_the_lowest_empty_state_percent": {"Np 5f": 87, "Cl 3p": 12, "the rest": 2}, "other_spins_edge_below_the_valence_band_top_eV": 0.04, "other_spins_edge_above_the_conduction_band_bottom_eV": 0.69, "top_and_bottom_have_opposite_spins": false}, "ground_state": {"method": "r²SCAN+U", "program": "dft", "energy_above_hull_meV_per_atom": 64, "magnetic_order": "ferromagnetic", "kind_of_order_is_decided_in_this_method": false}, "notes_on_the_results": {"notes": ["Part of Pb 6p lies far down, among the s bands, which pull its lower mark down to −13.8 eV, and can pull its centre too, which comes out at −4.09 eV, so neither is given as a value.", "Part of Np 6d lies far down, among the s bands, which pull its lower mark down to −14.6 eV, and can pull its centre too, which comes out at −5.18 eV, so neither is given as a value.", "The highest energy at which K 3p holds most of the states is −11.70 eV, and the next band begins 4.80 eV above that.", "The remaining notes are on the crystal's structure and ground state.", "The magnetic order is undecided, since the lowest states are too close to rank with confidence.", "The electrons with a U may settle in several states, and this is the lowest that a search found in this cell."]}, "run_times": {"this_property": ["r²SCAN+U single point with density of states (12 atoms, 48 k-points, 504-point k-mesh for the density of states, spin-polarised): 1.7 min on 16 vCPUs (Intel Xeon)."]}}